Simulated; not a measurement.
{"formula": "Co2NiGe2", "space_group": "Pmma", "property": "magnetic ordering temperature, exchange couplings and magnons", "method": {"name": "r²SCAN linear response, with a classical Monte Carlo", "program": "The DFT code and UppASD 6.0.2"}, "notes": ["The spins are turned slightly, with all the electrons free to relax, and the energy is mapped on E = −Σ J e·e over pairs of unit vectors, so a positive J favours parallel spins.", "The model leaves out anisotropy, which can hold a collinear order against a small gain.", "The Curie–Weiss temperature is much rougher than an ordering temperature, and can have the wrong sign where couplings compete.", "A coupling's neighbours are the number of such pairs that an atom of its first site has, on average.", "An element's sites are numbered as they come in the structure.", "The remaining notes are on the crystal's structure and ground state.", "r²SCAN puts the magnetic metals Cr, Fe and Co too low in energy beside many of their compounds, so one that has been made can seem unstable, most of all where that element is among its competing phases.", "r²SCAN can give a metal moments that are too large, or that the real one lacks, and can choose the wrong order."], "caution": "Some of these results are doubtful; see the notes after them.", "structure": {"cell": {"a": 4.927, "b": 3.773, "c": 6.598}, "sites": [["Co", "2a", 0, 0, 0], ["Co", "2e", 0.25, 0, 0.3374], ["Ni", "2d", 0, 0.5, 0.5], ["Ge", "2e", 0.25, 0, 0.6902], ["Ge", "2f", 0.25, 0.5, 0.1299]], "relaxed_in": "r²SCAN", "starting_structure": "a calculated one, made by putting other elements into a structure from the Materials Project or the Crystallography Open Database and relaxing it with the learned potential PET-OMat"}, "values": {"curie_temperature_K": null, "mean_field_temperature_K": null, "curie_weiss_temperature_K": 71, "model_keeps_the_order": false, "magnon_bandwidth_meV": null, "mean_spins_with_what_they_induce_μB": {"Co2": 0.77}, "chief_couplings": [{"pair": "Co2–Co2", "distance_Å": 3.27, "neighbours": 2, "J_meV": 4.63}, {"pair": "Co2–Co2", "distance_Å": 3.77, "neighbours": 2, "J_meV": 0.16}, {"pair": "Co2–Co2", "distance_Å": 4.93, "neighbours": 2, "J_meV": 0.98}, {"pair": "Co2–Co2", "distance_Å": 4.99, "neighbours": 4, "J_meV": 0.58}, {"pair": "Co2–Co2", "distance_Å": 5.09, "neighbours": 2, "J_meV": 2.46}, {"pair": "Co2–Co2", "distance_Å": 6.33, "neighbours": 4, "J_meV": -0.44}, {"pair": "Co2–Co2", "distance_Å": 7.55, "neighbours": 2, "J_meV": -0.58}, {"pair": "Co2–Co2", "distance_Å": 8.23, "neighbours": 4, "J_meV": 0.58}, {"pair": "Co2–Co2", "distance_Å": 8.23, "neighbours": 4, "J_meV": 0.13}]}, "ground_state": {"method": "r²SCAN", "program": "dft", "energy_above_hull_meV_per_atom": 29, "magnetic_order": "ferromagnetic"}, "notes_on_the_results": {"notes": ["In this calculation it is a metal. The moment on Co1 (0.16 μB) counts as induced, and not as a spin. Induced moments are by Hirshfeld's partitioning.", "All of one atom's couplings add up to: Co2 +18.3 meV. The model fades them out between 12 and 24 Å, and each sum is of the faded ones, though the chief couplings are given whole.", "Cooled in UppASD, the model ends in another collinear order, 0.75 meV per spin below this order. That gain is 7.6% of the cooled state's energy. In that state the Co2–Co2 pairs at 5.09 Å that are parallel in this order have a mean cosine of −1.00, and the Co2–Co2 pairs at 6.33 Å that are parallel in this order have a mean cosine of −1.00.", "In a classical Monte Carlo (UppASD) the cooled state orders at 57 K, against 77 K in mean field. Since that state isn't the collinear order that was calculated, neither of its temperatures is given as a value. Couplings from small turns may not hold so far from the calculated order, so they suggest only that turning some spins would lower it. Moments this small change their size as they turn, which the model leaves out, so the temperatures may be wrong by a factor of two or more.", "The response is on a k-mesh of 768 points, with a smearing of 0.1 eV.", "A metal's distant couplings converge slowly. In our test on 142 metals of up to 16 atoms, by the force theorem, a k-mesh 1.5 times as fine, with the couplings faded out by 36 Å, changed the mean-field temperature by a median 1%. It changed those stiffnesses and magnon speeds that we would give as values by a median 3%, and one in ten by over 14%, and it reversed the order's stability against small turns in 9 of the metals."]}, "run_times": {"this_property": ["r²SCAN single point (10 atoms, 120 k-points, spin-polarised, light settings): 9 s on 4 vCPUs (AMD EPYC).", "r²SCAN single point with exchange couplings (10 atoms, 768 k-points, spin-polarised): 14 min on 8 vCPUs (Intel Xeon).", "UppASD, classical Heisenberg Monte Carlo temperature scan with the model's ground state (2 spins and 938 couplings per cell, supercells of some thousands of spins): 10 min on 2 vCPUs (AMD EPYC).", "Together these used 2.1 vCPU-hours."]}}